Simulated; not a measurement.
{"formula": "ZrTiF6", "space_group": "R-3m", "property": "band gap", "method": {"name": "HSE06, without phonons or spin–orbit coupling", "program": "dft", "known_error": "In our tests on 44 magnetic insulators of 3d metals, HSE06 missed the measured gap, mostly an edge of absorption, by 0.7 eV on average, and was usually too wide."}, "notes": ["Whether the gap is direct is judged in the zone of the magnetic cell, which is twice as large as the crystal's primitive cell and folds its bands.", "HSE06 can hold up moments and open a false gap in a compound that is really a metal, as many with one d electron or a mixed valence are.", "The remaining notes are on the crystal's structure and ground state.", "r²SCAN+U can choose the wrong magnetic order, or give one to a crystal that really has none.", "With a U, an order of the d orbitals can distort a crystal far more than it really does."], "values": {"band_gap_eV": 1.86, "gap_type": "indirect", "least_direct_gap_eV": 1.92, "sizes_of_the_largest_moments_within_atomic_spheres_μB": {"Ti": 1.4}}, "structure": {"cell": {"a": 5.866, "c": 14.2}, "sites": [["Zr", "3a", 0, 0, 0], ["Ti", "3b", 0, 0, 0.5], ["F", "18h", 0.1622, 0.8378, 0.082]], "relaxed_in": "r²SCAN+U (U = 1.4 eV on Ti)", "starting_structure": "a measured one from the Crystallography Open Database"}, "ground_state": {"method": "r²SCAN+U", "program": "dft", "energy_above_hull_meV_per_atom": 34, "band_gap_eV": 1.32, "magnetic_order": "antiferromagnetic"}, "notes_on_the_results": {"notes": ["The remaining notes are on the crystal's structure and ground state.", "The crystal's structure is within 0.1 Å of space group Fm-3m.", "The crystal's relaxation began in space group Fm-3m with 8 atoms in the primitive cell, and didn't keep that symmetry."]}, "run_times": {"this_property": ["HSE06 single point with band energies, with its SCF unconverged (16 atoms, 24 k-points, bands at 3 k-points, spin-polarised): 30 s on 16 vCPUs (AMD EPYC).", "HSE06 single point with band energies (16 atoms, 24 k-points, bands at 3 k-points, spin-polarised): 5.0 min on 16 vCPUs (AMD EPYC).", "Together these used 89 vCPU-minutes."]}}